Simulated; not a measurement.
{"formula": "PbS", "space_group": "Cmcm", "property": "core-level shift in X-ray photoemission", "of": {"line": "S 2p", "reference": "2H-TaS₂, in space group 194"}, "method": {"name": "r²SCAN without spin–orbit coupling, with a core electron taken out of one atom in a supercell of 48 atoms, and the valence electrons relaxed (ΔSCF). Our own script subtracts the reference crystal's result", "program": "VASP 6.6.1, with our DFT code and pydefect 0.10.1 for a charged supercell's images", "known_error": "In our tests on 31 lines of mostly covalent crystals with a gap and no oxygen or halogen, it missed the measured shifts by 0.3 eV on average, usually too high, and by about 0.9 in diamond, AlN and ZnS, while in ionic oxides most shifts were about 1 eV too high."}, "notes": ["The hole leaves the supercell charged. The screening part includes a correction of +0.16 eV for its periodic images, with the electrons' permittivity of 9.4 to 13.9 that our DFT code gives in r²SCAN.", "Counted from the valence band's top, as the known error's measurements of such crystals are too, a shift tells as much of that top as of the atom's charge. Counted from the Fermi level, as most spectra are, the line would lie higher by up to that top's real distance from the conduction band. The top is r²SCAN's, whose error differs between kinds of state, so a small shift between two crystals with unlike tops may be the functional's.", "A positive shift is a higher binding energy than the reference's. The initial-state part is from the level's depth in the ground state, and the screening part is positive where the hole is screened less well than in the reference. Satellites, vibrations and surfaces are left out.", "The level's depth is from the crystal's own cell, and the screening part from two runs of the supercell with the same settings, with the hole and without. There the hole's atom is a species of its own, and the others may have softer PAW files.", "The reference was calculated at its measured structure.", "The remaining notes are on the crystal's structure and ground state.", "Without spin–orbit coupling, the gap in r²SCAN+rVV10 of a compound of Pb, Bi or Po can be far wider than the real one, as it is in PbTe and Bi₂Te₃.", "With spin–orbit coupling a gap in r²SCAN+rVV10 is usually too narrow, so it needn't be nearer the real one than the gap without."], "values": {"binding_energy_from_the_valence_band_top_eV": 160.27, "binding_energy_shift_eV": -0.54, "initial_state_part_eV": -0.56, "screening_part_eV": 0.03, "counted_from": "the valence band's top", "reference_counted_from": "the Fermi level"}, "structure": {"cell": {"a": 4.131, "b": 11.734, "c": 4.258}, "sites": [["Pb", "4c", 0, 0.1275, 0.25], ["S", "4c", 0, 0.3562, 0.25]], "relaxed_in": "r²SCAN+rVV10", "starting_structure": "a calculated one from the Materials Project"}, "ground_state": {"method": "r²SCAN+rVV10", "program": "our DFT code", "energy_above_hull_meV_per_atom": 19, "magnetic_order": "none"}, "notes_on_the_results": {"notes": ["The remaining notes are on the crystal's structure and ground state.", "The crystal lies 19 meV per atom above another structure of this formula, a measured one (COD 9013402) in space group Fm-3m."]}, "run_times": {"this_property": ["Our DFT code, r²SCAN DFPT permittivity and Born charges with their ground state (4 atoms, 200 k-points, 11×11×11 k-mesh for the density and further k-points of its own for the field's response): 1.7 min on 4 vCPUs (AMD EPYC).", "pydefect, image-charge correction: 1 s on 4 vCPUs (AMD EPYC).", "Its runs, timed or not, include those on its reference."]}}